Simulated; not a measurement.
{"formula": "ZnWO3F2", "space_group": "Cmcm", "property": "point defect", "of": {"defect": "W on Zn's site"}, "method": {"name": "DD-RSH-CAM supercell at one k-point, with the atoms held where r²SCAN left them after a search in PBEsol, and corrected for its size", "program": "VASP 6.6.1, with our DFT code for the band gap and the permittivities, and pydefect 0.10.1 for the correction"}, "notes": ["Charges from +4 to 0 were calculated, in a supercell of 70 atoms whose images lie 9.6 Å apart. There, at one mean-value k-point, away from Γ, VASP relaxed 25 defect structures with PBEsol, and then, with r²SCAN, the best at each charge that the defect held. A relaxation stops, often at its first step in the second functional, once it is predicted to gain under 4 meV more in the first or 8 meV in the second, and that gain is counted. One that runs out of steps may have up to 50 meV left. The size correction (after Kumagai and Oba) uses a static permittivity of 9 to 62 by axis.", "VASP then ran DD-RSH-CAM on five of the defect's structures and on the perfect cell, with the atoms held. Those are the states that were stable in r²SCAN or might become so, with any other spin that lay lowest in PBEsol but that neither of the two could hold, and the hybrid hasn't tested any other charge. The valence-band top is the perfect cell's highest level, moved by r²SCAN's step from its k-point to the true top, and the gap of 6.8 eV is DD-RSH-CAM's by our DFT code. These values leave out spin–orbit coupling, which narrows the ground state's gap by 0.03 eV. DD-RSH-CAM's share of exact exchange falls from 100% at short range to 28% at long range, which is the inverse of the crystal's electronic permittivity, and is half way between at 0.4 Å. Where a band edge is made of d levels whose shell isn't full, DD-RSH-CAM's gap can be far too wide: by 1 to 3 eV in the monoxides from MnO to NiO (Liu et al., 2020, J. Phys.: Condens. Matter 32, 015502). In our tests it is 0.7 eV too wide in TiO₂, whose shell is empty, and in LiCoO₂, whose cobalt has no moment, it is 6.5 eV where HSE06 gives 4.2.", "Each charge's spin was chosen at a k-point that splits degenerate levels, and in PBEsol unless another came close there, so a higher one may be the true one. Only the nearest neighbours are listed, so longer bonds may be left out.", "The remaining notes are on the crystal's structure and ground state.", "In a wide-gap oxide of Ti, V, Nb, Ta, Mo or W, the gap in r²SCAN is typically 0 to 15% below the measured edge of absorption, by our tests."], "caution": "Some of these results are doubtful; see the notes after them.", "values": {"host_band_gap_eV": 6.8, "stable_charges": [4, 3, 2, 1, 0], "further_charges_may_be_stable": true, "transition_levels": [{"charges": "+4/+3", "above_valence_band_eV": 3.4, "below_conduction_band_eV": 3.41}, {"charges": "+3/+2", "above_valence_band_eV": 4.32, "below_conduction_band_eV": 2.48}, {"charges": "+2/+1", "above_valence_band_eV": 4.63, "below_conduction_band_eV": 2.18}, {"charges": "+1/0", "above_valence_band_eV": 5.66, "below_conduction_band_eV": 1.14}]}, "structure": {"cell": {"a": 3.655, "b": 10.042, "c": 9.627}, "sites": [["Zn", "4a", 0, 0, 0], ["W", "4c", 0, 0.2686, 0.25], ["O", "4c", 0, 0.8136, 0.25], ["O", "8f", 0, 0.157, 0.11], ["F", "8f", 0, 0.4296, 0.1095]], "relaxed_in": "r²SCAN", "starting_structure": "a calculated one from the Open Quantum Materials Database"}, "ground_state": {"method": "r²SCAN", "program": "our DFT code", "energy_above_hull_meV_per_atom": 14, "magnetic_order": "none"}, "notes_on_the_results": {"notes": ["As the Fermi level rises through the gap, the defect's charge goes from +4 to +3, then +2, then +1, then 0. (+4/+3) lies 3.40 eV above the valence-band top and 3.41 eV below the conduction-band bottom. (+3/+2) lies 4.32 eV above the valence-band top and 2.48 eV below the conduction-band bottom. (+2/+1) lies 4.63 eV above the valence-band top and 2.18 eV below the conduction-band bottom. (+1/0) lies 5.66 eV above the valence-band top and 1.14 eV below the conduction-band bottom. No negative state was found to be stable in the gap.", "Counting from the valence-band top, the study from r²SCAN's energies, in HSE06's gap of 5.0 eV, has (+4/+3) at 2.93 eV; (+3/+2) at 3.49 eV; (+2/+1) at 3.70 eV; (+1/0) not settled. That puts (+4/+3) 2.11 eV, (+3/+2) 1.55 eV and (+2/+1) 1.34 eV below HSE06's conduction-band bottom.", "At a charge of +4, it has 3 O at 1.82 to 2.08 Å and 4 F at 1.95 to 2.00 Å, where Zn had 2 O at 1.90 Å and 4 F at 2.22 Å, and lies 0.4 Å off the site. At a charge of +3, with one unpaired electron and 84% of the atoms' spin on one W, it has 2 O at 1.84 Å and 4 F at 1.99 Å, where Zn had 2 O at 1.90 Å and 4 F at 2.22 Å. At a charge of +2, with two unpaired electrons and 68% of the atoms' spin on one W, it has 2 O at 1.88 Å and 4 F at 2.01 Å, where Zn had 2 O at 1.90 Å and 4 F at 2.22 Å. At a charge of +1, with three unpaired electrons and 68% of the atoms' spin on one W, it has 2 O at 1.94 Å and 4 F at 2.04 Å, where Zn had 2 O at 1.90 Å and 4 F at 2.22 Å. At a charge of 0, with two unpaired electrons and 50% of the atoms' spin on one W, it has 2 O at 1.92 Å and 4 F at 2.05 Å, where Zn had 2 O at 1.90 Å and 4 F at 2.22 Å.", "At a charge of 0, DD-RSH-CAM leaves a force of 2.9 eV/Å, net of any in the perfect cell, on an atom, so that state might gain up to some tenths of an eV by relaxing.", "At a charge of 0 at least one starting structure didn't settle, or rearranged the whole cell, and is left out. Where W has a partly filled d or f shell, its levels are less sure, since its structures and spins come from semilocal functionals, and a hybrid too can misplace such a shell. No run was made at a negative charge, since the search stops where PBEsol shows no level of the defect's own for more electrons, so such a state isn't ruled out.", "The remaining notes are on the crystal's structure and ground state.", "The crystal's relaxation began in space group P2_1/m with 14 atoms in the primitive cell, and ended within 0.03 Å of the higher symmetry of space group Cmcm."], "on_the_method": {"known_error": "This sort of defect wasn't checked systematically, but donors' levels deeper than 0.1 eV were 0.4 eV from measured ones on average, and anion vacancies' 0.2 eV."}}, "run_times": {"this_property": ["Our DFT code, r²SCAN DFPT permittivity and Born charges with their ground state (14 atoms, 60 k-points, further k-points of its own for the field's response): 16 s on 16 vCPUs (AMD EPYC).", "Our DFT code, RPA@r²SCAN dielectric matrix at one q-point with its ground state (14 atoms, 6 k-points, 737 empty bands, 150 eV screening cutoff): 23 s on 16 vCPUs (Intel Xeon).", "Our DFT code, DD-RSH-CAM single point (14 atoms, 30 k-points): 24 s on 16 vCPUs (AMD EPYC).", "Our DFT code, DD-RSH-CAM's screened stand-in single point with band energies (14 atoms, 30 k-points, bands at 7 k-points): 1.9 min on 16 vCPUs (Intel Xeon).", "Our DFT code, r²SCAN single point, 2 runs (14 atoms): 8 s (60 k-points) and 16 s (234 k-points) on 4 vCPUs (AMD EPYC).", "Our DFT code, HSE06 single point with band energies (14 atoms, 30 k-points, bands at 7 k-points): 61 s on 16 vCPUs (AMD EPYC).", "Our DFT code, r²SCAN single point with band energies (14 atoms, 108 k-points, bands at 4 k-points): 12 s on 4 vCPUs (AMD EPYC).", "Our DFT code, r²SCAN DFPT Γ-point phonons, permittivity and Born charges with their ground state (14 atoms, 60 k-points, further k-points of its own for the field's response): 36 s on 16 vCPUs (AMD EPYC).", "pydefect, finite-size charge corrections, 26 runs: 2 to 3 s each on 4 vCPUs, summing to 70 s.", "Its runs, timed or not, include those on the perfect crystal, and the semilocal search for the defect's structures."]}}